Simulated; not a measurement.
{"formula": "La6Sb2Te3Se", "space_group": "C2/m", "property": "plasma frequency and Fermi velocity", "method": {"name": "r²SCAN+rVV10", "program": "The DFT code and BoltzTraP2 26.3.1", "known_error": "In our tests on 28 metals, its plasma frequencies missed the measured ones by 13% in the median and were mostly too high, most of all in the magnets Fe and FeSn, at 1.7 and 2.6 times the measured."}, "notes": ["BoltzTraP2 interpolated the bands from 8004 irreducible k-points. The sums over the Fermi surface are at 300 K, without spin–orbit coupling. The plasma frequency is Drude's, unscreened. All electrons are taken to have one mean free path λ, which isn't calculated. Correlations that make electrons heavier are left out."], "values": {"plasma_frequency_eV": 2.96, "rms_fermi_velocity_1e5_m_per_s": 4.93, "resistivity_times_mean_free_path_1e-16_ohm_m2": 29.0, "lowest_plasma_frequency_eV": 2.79, "highest_plasma_frequency_eV": 3.19, "resistivity_times_mean_free_path_along_best_axis_1e-16_ohm_m2": 25.4, "resistivity_times_mean_free_path_along_worst_axis_1e-16_ohm_m2": 32.4}, "structure": {"cell": {"a": 19.848, "b": 4.535, "c": 9.107, "beta": 103.76}, "sites": [["La", "4i", 0.1592, 0, 0.5837], ["La", "4i", 0.1684, 0, 0.079], ["La", "4i", 0.4997, 0, 0.2676], ["Sb", "4i", 0.3346, 0, 0.1682], ["Te", "2a", 0, 0, 0], ["Te", "4i", 0.3309, 0, 0.6653], ["Se", "2c", 0, 0, 0.5]], "relaxed_in": "r²SCAN+rVV10", "starting_structure": "a calculated one from the Alexandria database"}, "ground_state": {"method": "r²SCAN+rVV10", "program": "dft", "energy_above_hull_meV_per_atom": 12, "magnetic_order": "none"}, "notes_on_the_results": {"notes": ["The plasma frequency is 3.19 eV along b, 2.89 at 32° from [101] and 2.79 at 10° from [10−1], with a root mean square of 2.96. On their own k-mesh, these sums have 0.46 states per eV and atom at the Fermi level.", "The resistivity times λ is 25.4 × 10⁻¹⁶ Ω m² along b, 30.1 at 11° from the normal to the bc plane and 32.4 at 11° from c, with a harmonic mean of 29.0."]}, "run_times": {"this_property": ["r²SCAN+rVV10 single point with band energies, 17 runs (12 atoms, 135 k-points): from 19 s (bands at 58 k-points) to 1.9 min (bands at 1,516 k-points) on 16 vCPUs (AMD EPYC), summing to 19 min.", "BoltzTraP2, band interpolation and Boltzmann transport, 5 runs (12 atoms): from 3 s (6 bands, 58 irreducible k-points) to 36 s (7 bands, 3,033 irreducible k-points) on 4 vCPUs (AMD EPYC), summing to 55 s.", "BoltzTraP2, band interpolation and Boltzmann transport (12 atoms, 7 bands, 8,004 irreducible k-points): 2.8 min on 32 vCPUs (AMD EPYC).", "Together these used 6.6 vCPU-hours."]}}